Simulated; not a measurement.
{"formula": "InAs", "space_group": "F-43m", "property": "point defect", "of": {"defect": "As vacancy"}, "method": {"name": "r²SCAN+rVV10 supercell at one k-point, searched from several starting structures in PBEsol, corrected for its size, and set against HSE06's band edges, with the energies of the states that are stable or nearly so from a larger supercell of 128 atoms", "program": "VASP 6.6.1, with our DFT code for the band edges and the permittivity, and pydefect 0.10.1 for the correction", "known_error": "Seven anion vacancies' levels were 0.6 eV from measured ones on average; formation energies were 0.5 eV off for Schottky and Frenkel pairs, nearly all in halides, and a like calculation of neutral oxygen vacancies was 0.8 eV off; those tests had no larger supercell."}, "notes": ["Charges from +3 to −3 were calculated, in a supercell of 54 atoms whose images lie 12.9 Å apart. There, at one mean-value k-point, away from Γ, VASP relaxed 19 defect structures with PBEsol, and then, with r²SCAN+rVV10, the best at each charge that the defect held. A relaxation stops, often at its first step in the second functional, once it is predicted to gain under 4 meV more in the first or 8 meV in the second, and that gain is counted. One that runs out of steps may have up to 50 meV left. The size correction (after Kumagai and Oba) uses a static permittivity of 14.9, from our DFT code's perturbation theory with r²SCAN. That functional gives this crystal a direct gap of only 0.15 eV, so the permittivity is a rough one, from a coarse k-mesh that avoids the points of high symmetry."], "caution": "Some of these results are doubtful; see the notes after them.", "values": {"host_band_gap_eV": 0.43, "stable_charges": [1, 0], "transition_levels": [{"charges": "+1/0", "above_valence_band_eV": 0.42, "below_conduction_band_eV": 0.0, "kind": "shallow donor"}], "formation_energy_with_fermi_level_at_valence_band_top_eV": {"+1": 1.54, "0": 1.97, "-1": 2.79}, "formation_energy_with_fermi_level_in_mid_gap_eV": 1.76, "growth_for_these_energies": {"favours_the_defect": "most", "chemical_potentials_from_elements_at_0_K_eV": {"As": -0.72}, "in_equilibrium_with": ["elemental In"]}, "opposite_growth": {"chemical_potentials_from_elements_at_0_K_eV": {"As": 0.0}, "in_equilibrium_with": ["elemental As"], "adds_to_formation_energy_eV": 0.72}}, "structure": {"cell": {"a": 6.082}, "sites": [["In", "4a", 0, 0, 0], ["As", "4c", 0.25, 0.25, 0.25]], "relaxed_in": "r²SCAN+rVV10", "starting_structure": "a measured one from the Crystallography Open Database"}, "ground_state": {"method": "r²SCAN+rVV10", "program": "our DFT code", "energy_above_hull_meV_per_atom": 0, "magnetic_order": "none"}, "notes_on_the_results": {"notes": ["Aligned by the mean electrostatic potential, HSE06's valence-band top lies 0.14 eV below r²SCAN+rVV10's, and its conduction-band bottom 0.16 eV above r²SCAN+rVV10's, whose gap is 0.13 eV with the supercell's settings. Unless it is said below, a deep level stays put while those edges move, so its depth changes by that edge's shift.", "With r²SCAN+rVV10, VASP also relaxed the states that are stable or nearly so in a larger supercell, of 128 atoms whose images lie 17.2 Å apart, and corrected them likewise. That changed their energies by +0.05 eV at +1 and +0.11 eV at 0. The results include those changes, while the structures and any other state's energy are the first cell's. Counting from the valence-band top, the first cell alone gave (+1/0) shallow, under 0.01 eV from the conduction-band bottom by a hydrogen-like model.", "The level (+1/0) is shallow: no deeper state of its electron was found by a search that began in PBEsol, and a hydrogen-like model with a calculated band mass of 0.046 free-electron masses binds it by under 0.01 eV. No negative state was found to be stable in the gap (though the crossing (+1/−1) lies only 0.20 eV inside the conduction band).", "At a charge of +1, its 4 nearest In (at first 2.63 Å away) move by up to 0.4 Å outwards and 0.4 Å inwards.", "At a charge of −1 it or the atoms near it can rearrange, but the best such structure that was found misses being stable by 0.40 eV where it comes nearest: its 4 nearest In (at first 2.63 Å away) move by up to 0.2 Å outwards and 0.7 Å inwards.", "With the Fermi level at the valence-band top, the formation energy is 3.87 eV at a charge of −2 and 5.05 eV at −3. By these runs those charges are never stable, and in a larger cell the defect may not keep them.", "With so narrow a gap in r²SCAN the bands are far from parabolic, so the band mass is rough, and so is a shallow level's depth.", "The remaining notes are on the crystal's structure and ground state.", "In r²SCAN+rVV10, a gap as narrow as this crystal's is often half the real one, or less."]}, "run_times": {"this_property": ["Our DFT code, r²SCAN single point, 2 runs (2 atoms): 2 s (6×6×6 k-mesh) and 6 s (9×9×9 k-mesh) on 4 vCPUs (AMD EPYC 9R45).", "Our DFT code, r²SCAN single point with band energies, 4 runs (2 atoms, 7×7×7 k-mesh): from 3 s (bands at 2 k-points) to 5 s (bands at 4 k-points) on 4 vCPUs, summing to 16 s.", "Our DFT code, HSE06 single point with band energies, 2 runs (2 atoms, 7×7×7 k-mesh): 5 s (bands at 1 k-point) and 17 s (bands at 2 k-points) on 16 vCPUs (AMD EPYC).", "Our DFT code, r²SCAN DFPT permittivity and Born charges with their ground state (2 atoms, 5×5×5 k-mesh): 16 s on 4 vCPUs (Intel Xeon Platinum 8488C).", "Our DFT code, r²SCAN DFPT Γ-point phonons with their ground state (2 atoms, 5×5×5 k-mesh): 31 s on 4 vCPUs (Intel Xeon Platinum 8259CL).", "pydefect, finite-size charge corrections, 21 runs: 2 to 5 s each on 4 vCPUs, summing to 57 s.", "Its runs, timed or not, include those on the perfect crystal, and any on an element, but not those behind its hull of competing phases."]}}